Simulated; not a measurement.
{"formula": "TiRuIrGa", "space_group": "F-43m", "property": "Raman spectrum", "method": {"name": "harmonic modes at Γ, from force constants, Born charges and Raman tensors by perturbation theory in r²SCAN, with Placzek's formula for a powder's areas at 532 nm and 300 K, off resonance", "program": "The DFT code, with our own scripts for the modes, their symmetries and their areas", "known_error": "In our tests on 40 insulators, half of 110 measured Raman lines were met within 1.4%, and nine in ten within 7%."}, "notes": ["Strongest means of largest area. Widths aren't calculated, and a narrow line may stand taller.", "Stability away from Γ wasn't calculated.", "The values leave out spin–orbit coupling.", "The remaining notes are on the crystal's structure and ground state.", "The ground state's two gaps alone don't show whether spin–orbit coupling has inverted the bands.", "In an intermetallic compound, boride, carbide or silicide of a transition metal, the gap in r²SCAN can be too wide as well as too narrow."], "caution": "Some of these results are doubtful; see the notes after them.", "structure": {"cell": {"a": 6.073}, "sites": [["Ti", "4a", 0, 0, 0], ["Ru", "4c", 0.25, 0.25, 0.25], ["Ir", "4d", 0.75, 0.75, 0.75], ["Ga", "4b", 0.5, 0.5, 0.5]], "relaxed_in": "r²SCAN", "starting_structure": "a calculated one from the Open Quantum Materials Database"}, "values": {"lines_allowed_by_symmetry": 3, "strongest_line_cm-1": null, "strongest_line_percent_of_area": null, "strongest_line_efficiency_1e-9_per_cm_per_sr": null, "total_efficiency_1e-9_per_cm_per_sr": null, "lines": [{"frequency_cm-1": 196, "symmetry": "T2", "area_percent_of_strongest": null, "kinetic_energy_and_motion": "Ga 46%, Ir 45%"}, {"frequency_cm-1": 224, "symmetry": "T2", "area_percent_of_strongest": null, "kinetic_energy_and_motion": "Ru 54%, Ga 35%"}, {"frequency_cm-1": 254, "symmetry": "T2", "area_percent_of_strongest": null, "kinetic_energy_and_motion": "Ti 83%"}], "optical_modes_by_where_symmetry_allows_them": {"Raman and infrared": "3T2"}, "mean_electronic_permittivity": null}, "ground_state": {"method": "r²SCAN", "program": "dft", "energy_above_hull_meV_per_atom": 0, "magnetic_order": "none"}, "notes_on_the_results": {"notes": ["In r²SCAN the crystal has almost no gap, so any laser would be in resonance.", "In r²SCAN the gap is only 0.06 eV, under our limit of 0.1 eV, below which the response to a field may not be converged.", "In r²SCAN the least direct gap is only 0.14 eV, under our limit of 0.7 eV, below which a response of third order depends strongly on the gap, and may not be converged. So the lines' areas, the permittivity and any longitudinal frequency are unsettled, and nothing that rests on them counts as a value.", "By the unsettled areas, the line of largest area, at 196 cm⁻¹ and of symmetry T2, has an efficiency of 420174 × 10⁻⁹ per cm and steradian, and 51% of the area of all the transverse lines. Together, they have 821089 × 10⁻⁹ per cm and steradian.", "The line at 224 cm⁻¹ is 91% as strong as the strongest, so a small error could make them change places.", "With a least direct gap of only 0.14 eV in r²SCAN, the Raman strengths are rough, and in our test a gap of 1.2 eV gave ZnO the wrong strongest line. They grow fast as a gap narrows, so any error in the gap shows in them, and a laser of 2.33 eV that is near the real gap, or above it, gives other strengths, by resonance.", "Polar modes are given at their transverse frequencies, with only the Raman area that is scattered within about 15 cm⁻¹ of those. Their longitudinal and oblique waves scatter at other frequencies, up to 294 cm⁻¹, and are left out of the lines, the total and the shares."]}, "run_times": {"this_property": ["r²SCAN DFPT Γ-point phonons with their ground state (4 atoms, 15×15×15 k-mesh): 2.2 min on 16 vCPUs (AMD EPYC).", "r²SCAN DFPT Γ-point phonons, permittivity and Born charges with their ground state (4 atoms, 9×9×9 k-mesh, 22×22×22 k-mesh for the density and further k-points of its own for the field's response): 2.2 min on 4 vCPUs (AMD EPYC).", "r²SCAN DFPT Raman tensors and χ⁽²⁾ with their ground state (4 atoms, 6×6×6 k-mesh, 18×18×18 k-mesh for the density and further k-points of its own for the field's response): 3.6 min on 16 vCPUs (AMD EPYC).", "Together these used 1.7 vCPU-hours."]}}